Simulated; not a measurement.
{"material": "amorphous SiO₂/largely crystalline HfO₂ with an oxide layer of 50% Gd and 50% Y", "family": "dipole layers between amorphous silica and largely crystalline hafnia", "design": {"dopant": "Y", "codopant": "Gd", "share": 50}, "added_cations_1e14_per_cm2": {"Gd": 3.63, "Y": 3.63}, "method": "Learned potentials made this structure. NEP89 quenched the two films, and PET-MAD relaxed them, and then, with every mass set to 25 u, melted the middle of the stack at 5000 K, held it at 3200 K for 4.5 ps, cooled it to 1400 K in 9 ps and then to 100 K, and relaxed it. r²SCAN in VASP at 420 eV (PAW, Γ point, dipole correction) then relaxed it for up to 12 steps, towards 0.12 eV/Å. Atoms tagged 0 stayed where the potentials put them, and those tagged 2 moved as one body. A threshold shift is the vacuum step of a blank, which is the same stack with a layer of HfO₂, less this stack's. The learned potential is poor for open 4f shells, so it melted Y in place of Gd, and only the DFT relaxation tells the two apart. There Gd is trivalent, with its 4f electrons held in the core, so their levels are left out of the gap. Our DFT code has no PAW file of Eu, Gd or Yb with 4f in the core, so VASP calculated these cells. The undoped ones are our DFT code's.", "check_against_measurements": "This method missed its check: for six elements, differences between mean shifts were 0.32 V off, where 0.25 was allowed and predicting no change gives 0.44. That supports a large change's direction, and not its size. The other quantities are unchecked. Measured with Gd alone, in other stacks: about −0.35 V from a cap of unknown dose, though +0.11 V without the gate's silicon overlayer (Caraveo-Frescas et al., Applied Physics Letters, 2012). Measured with Y alone, in other stacks: −0.14 V for 0.1 nm of its oxide, and −0.22 V for 0.7 nm (Zheng et al., IEEE Transactions on Electron Devices, 2022).", "limits": "There is no silicon channel, gate metal or fixed charge, and the layer was put at the interface by hand. The potentials have no explicit long-range electrostatics. PET-MAD's energies favour large dipoles more than r²SCAN's do, so it probably exaggerates differences between layers. The slab's free faces can set its gap. The melt's height is fixed by an assumed volume for each oxide, which the added thickness mostly repeats.", "note": "This is one small glass. Its step scatters from glass to glass by 0.6 to 1.2 V, depending on the layer, so only the mean of many is a prediction. A state's shares are of its weight inside VASP's PAW spheres, and another division would give other shares.", "zero_of_the_shifts": "The blank only adds HfO₂ to HfO₂, which should shift nothing, yet its vacuum step lies 0.26 ± 0.05 V from that of the stack with no layer, for an unknown cause. So the zero of these shifts is unsure by about that much, and those from the blank were mostly more negative than the measured ones.", "threshold_shift_of_all_cells_V": {"mean": -0.5, "standard_error": 0.072, "cells": 128, "mean_from_the_stack_with_no_layer": -0.236}, "r2SCAN": {"vacuum_step_hafnia_less_silica_eV": -2.206, "slab_gap_eV": 3.54, "highest_filled_state_shares": {"O": 0.9, "Si": 0.0, "Hf": 0.09, "Y": 0.01, "Gd": 0.0}, "lowest_empty_state_shares": {"O": 0.15, "Si": 0.0, "Hf": 0.85, "Y": 0.0, "Gd": 0.0}, "threshold_shift_V": 0.262, "largest_force_left_eV_per_angstrom": 0.124, "dopants": {"Gd": {"effective_coordination_number": 5.31, "oxygen_bond_angstrom": 2.287, "share_of_its_oxygens_on_Si": 0.58, "share_of_its_oxygens_on_Hf": 0.53}, "Y": {"effective_coordination_number": 4.84, "oxygen_bond_angstrom": 2.246, "share_of_its_oxygens_on_Si": 0.38, "share_of_its_oxygens_on_Hf": 0.67}}, "Si_O_Si_bridges": 40, "oxygens_on_one_Si": 16, "O_O_bonds": 0}, "structure_from_the_learned_potentials": {"cell_angstrom": [10.5, 10.5, 30.0], "elements": "O O O O O Si Si O Si Si Si Si O O O O O O Si O O O Si O Si Si O Si Si O O O O O O Si O O O O Si O O O O Si Si Si O O O Si Si Si O O O O O O O Si O O O Si O O Si Si O O Hf Hf O Hf Hf O Hf O O O O O Hf O O O O Hf O O Hf Hf Hf Hf Hf O Hf O O Hf Hf O O O O O O O O Hf O O Hf O Hf O O O O O Hf O O Hf O O O O O Hf O O O O Hf O Hf O O O Hf O O O O O Y O O O O O O Y Y O O Gd Y Gd Gd Gd", "tags": "11100010101011010011110001001100010111001110101101010011110111000111000021212112221112111112212111112221211122222222222121111112212221112112122211111111111111111111", "positions_angstrom": [[7.275, 0.496, 10.1], [1.128, 7.909, 9.937], [9.242, 8.946, 13.3], [3.056, 2.138, 5.588], [9.836, 2.84, 7.881], [6.588, 8.017, 8.838], [0.612, 5.464, 12.911], [6.633, 6.939, 7.634], [2.733, 8.201, 9.647], [5.746, 5.693, 7.146], [6.33, 3.692, 11.437], [9.728, 3.36, 6.327], [9.721, 10.148, 10.762], [1.254, 4.896, 15.679], [7.892, 8.933, 8.683], [1.924, 0.32, 11.686], [4.562, 0.267, 6.756], [6.863, 2.815, 7.821], [7.754, 6.311, 11.083], [1.268, 3.134, 17.579], [6.983, 2.27, 12.086], [6.589, 7.272, 10.309], [1.737, 2.535, 6.422], [1.404, 1.349, 7.498], [3.181, 6.99, 7.001], [0.277, 6.532, 10.12], [0.522, 5.616, 8.83], [4.098, 9.515, 7.622], [7.962, 9.828, 13.754], [2.323, 10.233, 15.187], [2.936, 9.624, 8.774], [5.341, 8.984, 8.511], [10.031, 4.957, 6.452], [10.172, 1.649, 12.516], [1.696, 6.51, 6.6], [0.333, 0.821, 11.328], [3.606, 8.084, 10.962], [3.842, 9.553, 13.059], [3.284, 7.019, 8.636], [5.412, 4.876, 8.507], [2.914, 1.232, 14.978], [0.55, 1.723, 9.979], [7.493, 4.718, 10.859], [1.871, 3.975, 7.191], [5.466, 4.462, 12.488], [6.883, 3.196, 6.226], [2.29, 4.006, 14.751], [0.308, 4.012, 16.68], [3.531, 8.483, 6.5], [9.477, 3.369, 15.993], [0.426, 2.668, 5.466], [3.468, 0.42, 12.295], [5.512, 3.273, 8.621], [0.095, 1.511, 8.454], [9.179, 6.77, 10.45], [7.456, 6.757, 12.622], [3.829, 4.192, 15.143], [1.876, 4.515, 13.277], [6.562, 4.777, 6.097], [3.963, 1.319, 16.241], [8.185, 0.709, 14.487], [8.603, 10.182, 9.535], [9.449, 0.382, 8.356], [4.343, 6.039, 6.421], [8.344, 2.953, 5.619], [6.444, 0.812, 11.462], [5.56, 2.977, 10.187], [4.808, 0.669, 11.32], [0.892, 5.282, 7.292], [4.426, 1.811, 6.379], [4.299, 2.592, 7.802], [5.72, 2.302, 5.531], [7.374, 1.763, 24.104], [9.772, 5.394, 19.494], [2.122, 0.62, 24.523], [0.234, 8.399, 20.285], [3.874, 1.77, 24.103], [5.729, 5.373, 16.84], [4.569, 6.553, 18.027], [2.119, 5.874, 24.531], [0.371, 3.023, 22.525], [9.122, 8.313, 24.472], [7.766, 5.735, 18.767], [3.337, 5.006, 18.053], [4.015, 1.405, 20.475], [5.626, 0.62, 24.526], [2.086, 1.848, 20.34], [1.823, 2.461, 15.014], [2.043, 9.279, 20.907], [7.431, 10.48, 20.126], [0.386, 9.036, 18.389], [0.369, 5.549, 22.716], [3.869, 7.024, 24.101], [0.658, 7.433, 17.26], [9.122, 9.681, 22.994], [7.1, 3.208, 20.026], [7.147, 6.335, 20.633], [5.664, 9.601, 20.946], [9.035, 7.125, 14.129], [5.157, 8.179, 16.919], [9.119, 5.872, 24.534], [0.371, 1.766, 24.104], [5.623, 9.684, 22.998], [3.907, 10.365, 19.222], [5.621, 5.876, 24.53], [2.284, 4.678, 20.989], [9.644, 7.794, 16.039], [0.795, 6.677, 19.266], [7.374, 0.298, 22.706], [5.621, 3.062, 24.478], [9.122, 3.058, 24.486], [2.121, 9.687, 22.995], [2.118, 8.315, 24.467], [0.371, 8.275, 22.514], [7.372, 7.02, 24.103], [0.371, 0.302, 22.708], [9.121, 4.43, 23.011], [7.381, 3.021, 22.525], [5.618, 8.316, 24.473], [4.336, 7.048, 13.815], [3.872, 8.276, 22.515], [9.083, 7.114, 20.566], [2.264, 3.767, 19.318], [9.99, 5.297, 17.427], [7.184, 8.708, 14.66], [3.947, 8.635, 20.341], [0.645, 6.961, 13.61], [7.376, 8.27, 22.516], [3.87, 5.548, 22.718], [2.264, 7.812, 16.232], [3.875, 0.302, 22.71], [5.622, 4.436, 23.008], [2.123, 3.061, 24.478], [5.929, 4.674, 20.855], [9.314, 9.877, 20.85], [6.047, 1.583, 20.497], [0.37, 7.022, 24.1], [3.165, 7.889, 18.694], [7.77, 4.549, 16.693], [9.12, 0.615, 24.524], [5.434, 7.133, 19.808], [7.373, 5.548, 22.717], [2.119, 4.434, 23.007], [3.873, 3.023, 22.521], [6.844, 3.25, 18.045], [4.116, 2.778, 19.103], [7.43, 9.592, 18.457], [0.826, 5.642, 11.333], [3.472, 9.594, 17.113], [7.716, 6.212, 15.47], [9.608, 5.04, 13.387], [8.569, 4.505, 20.889], [8.492, 1.714, 19.866], [6.946, 3.618, 15.164], [6.863, 10.072, 12.474], [0.002, 1.734, 20.686], [5.304, 8.136, 12.268], [0.173, 3.679, 19.734], [3.552, 1.52, 13.488], [8.79, 2.636, 13.911], [7.371, 8.251, 16.744], [5.624, 5.38, 14.412], [2.468, 8.185, 14.077], [4.748, 3.3, 17.041]]}, "structure_after_r2SCAN": {"cell_angstrom": [10.5, 10.5, 30.0], "elements": "O O O O O Si Si O Si Si Si Si O O O O O O Si O O O Si O Si Si O Si Si O O O O O O Si O O O O Si O O O O Si Si Si O O O Si Si Si O O O O O O O Si O O O Si O O Si Si O O Hf Hf O Hf Hf O Hf O O O O O Hf O O O O Hf O O Hf Hf Hf Hf Hf O Hf O O Hf Hf O O O O O O O O Hf O O Hf O Hf O O O O O Hf O O Hf O O O O O Hf O O O O Hf O Hf O O O Hf O O O O O Y O O O O O O Y Y O O Gd Y Gd Gd Gd", "tags": "11100010101011010011110001001100010111001110101101010011110111000111000021212112221112111112212111112221211122222222222121111112212221112112122211111111111111111111", "positions_angstrom": [[7.281, 0.431, 10.167], [1.148, 7.867, 9.997], [9.164, 8.78, 13.411], [3.056, 2.138, 5.588], [9.836, 2.84, 7.881], [6.588, 8.017, 8.838], [0.49, 5.335, 12.932], [6.633, 6.939, 7.634], [2.738, 8.197, 9.651], [5.746, 5.693, 7.146], [6.334, 3.626, 11.431], [9.728, 3.36, 6.327], [9.735, 10.087, 10.755], [1.077, 4.71, 15.77], [7.892, 8.933, 8.683], [1.916, 0.235, 11.69], [4.562, 0.267, 6.756], [6.863, 2.815, 7.821], [7.738, 6.274, 11.074], [1.091, 2.883, 17.603], [6.966, 2.196, 12.108], [6.589, 7.254, 10.307], [1.737, 2.535, 6.422], [1.404, 1.349, 7.498], [3.181, 6.99, 7.001], [0.275, 6.494, 10.143], [0.522, 5.616, 8.83], [4.098, 9.515, 7.622], [7.878, 9.668, 13.837], [2.158, 10.072, 15.215], [2.936, 9.624, 8.774], [5.341, 8.984, 8.511], [10.031, 4.957, 6.452], [10.164, 1.554, 12.526], [1.696, 6.51, 6.6], [0.34, 0.753, 11.32], [3.642, 8.08, 10.944], [3.798, 9.441, 13.112], [3.284, 7.019, 8.636], [5.412, 4.876, 8.507], [2.777, 1.058, 15.028], [0.556, 1.683, 9.987], [7.474, 4.673, 10.854], [1.871, 3.975, 7.191], [5.467, 4.368, 12.505], [6.883, 3.196, 6.226], [2.129, 3.848, 14.825], [0.124, 3.789, 16.736], [3.531, 8.483, 6.5], [9.301, 3.177, 16.016], [0.426, 2.668, 5.466], [3.44, 0.312, 12.342], [5.512, 3.273, 8.621], [0.095, 1.511, 8.454], [9.169, 6.724, 10.45], [7.429, 6.688, 12.62], [3.66, 4.051, 15.245], [1.73, 4.375, 13.353], [6.562, 4.777, 6.097], [3.795, 1.1, 16.316], [8.116, 0.554, 14.554], [8.612, 10.16, 9.537], [9.449, 0.382, 8.356], [4.343, 6.039, 6.421], [8.344, 2.953, 5.619], [6.43, 0.713, 11.518], [5.557, 2.936, 10.182], [4.793, 0.612, 11.402], [0.892, 5.282, 7.292], [4.426, 1.811, 6.379], [4.299, 2.592, 7.802], [5.72, 2.302, 5.531], [7.107, 1.366, 24.157], [9.569, 5.056, 19.59], [1.854, 0.222, 24.577], [-0.031, 8.028, 20.375], [3.606, 1.373, 24.157], [5.619, 5.204, 16.98], [4.34, 6.293, 18.084], [1.851, 5.476, 24.585], [0.103, 2.626, 22.578], [8.854, 7.916, 24.526], [7.611, 5.476, 18.85], [3.188, 4.694, 18.168], [3.772, 1.09, 20.557], [5.358, 0.222, 24.58], [1.851, 1.507, 20.356], [1.683, 2.291, 15.047], [1.78, 8.909, 20.981], [7.168, 10.107, 20.232], [0.1, 8.714, 18.507], [0.101, 5.151, 22.77], [3.601, 6.626, 24.154], [0.463, 7.171, 17.347], [8.854, 9.284, 23.048], [6.878, 2.821, 20.138], [6.915, 5.97, 20.694], [5.411, 9.215, 21.02], [8.909, 6.947, 14.191], [4.925, 7.948, 16.986], [8.851, 5.474, 24.587], [0.103, 1.369, 24.158], [5.355, 9.287, 23.052], [3.665, 10.035, 19.329], [5.353, 5.478, 24.584], [1.99, 4.284, 21.054], [9.456, 7.528, 16.137], [0.574, 6.361, 19.355], [7.106, -0.099, 22.759], [5.353, 2.664, 24.532], [8.854, 2.661, 24.54], [1.853, 9.29, 23.048], [1.85, 7.917, 24.52], [0.103, 7.877, 22.568], [7.104, 6.623, 24.157], [0.103, -0.096, 22.762], [8.853, 4.033, 23.065], [7.113, 2.624, 22.578], [5.35, 7.918, 24.526], [4.207, 6.907, 13.837], [3.604, 7.878, 22.568], [8.873, 6.71, 20.719], [2.056, 3.418, 19.359], [9.808, 5.036, 17.524], [7.071, 8.536, 14.72], [3.681, 8.297, 20.4], [0.496, 6.802, 13.684], [7.108, 7.873, 22.57], [3.603, 5.15, 22.771], [2.024, 7.662, 16.294], [3.607, -0.096, 22.764], [5.354, 4.038, 23.062], [1.855, 2.664, 24.532], [5.698, 4.306, 20.919], [9.02, 9.466, 20.938], [5.797, 1.209, 20.583], [0.102, 6.625, 24.154], [2.917, 7.588, 18.741], [7.595, 4.325, 16.78], [8.852, 0.217, 24.578], [5.196, 6.787, 19.869], [7.106, 5.15, 22.771], [1.851, 4.037, 23.061], [3.605, 2.626, 22.575], [6.72, 3.008, 18.172], [3.906, 2.433, 19.173], [7.186, 9.22, 18.57], [0.778, 5.584, 11.372], [3.259, 9.375, 17.186], [7.566, 5.952, 15.486], [9.487, 4.886, 13.388], [8.33, 4.132, 20.948], [8.242, 1.322, 19.98], [6.678, 3.366, 15.359], [6.82, 9.959, 12.532], [-0.224, 1.367, 20.713], [5.25, 8.012, 12.331], [-0.065, 3.312, 19.746], [3.47, 1.381, 13.572], [8.724, 2.476, 13.903], [7.138, 7.956, 16.797], [5.468, 5.196, 14.482], [2.336, 8.064, 14.106], [4.647, 3.044, 17.115]]}, "run_times": ["melt and quench of 2 cells with the learned potential PET-MAD, 64 runs (164 atoms): 1,919 to 4,267 s each on 4 vCPUs (AMD EPYC, Intel Xeon).", "r²SCAN relaxation in VASP, 128 runs (164 atoms): 941 to 3,904 s each on 16 vCPUs (AMD EPYC, Intel Xeon).", "HSE06 single point in VASP, 4 runs (164 atoms): 1,253 to 2,311 s each on 16 vCPUs (AMD EPYC, Intel Xeon)."]}